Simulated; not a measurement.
{"formula": "NiFe2Ti3(PO4)6", "space_group": "P1", "property": "orbital make-up of the electronic states", "method": {"name": "r²SCAN+U (U = 2.4 eV on Ni, 2.5 eV on Fe and 1.4 eV on Ti), with Löwdin's projections of the states", "program": "our DFT code", "known_error": "In our tests on eleven compounds of Cr to Ni, VASP's U, which acts on other orbitals than our DFT code's, gave the d states 1 to 9 points more of the valence edge, in one made the lowest empty state another band's, and moved the d states' centre up by up to 0.4 eV and the anion's p down by up to 0.6 in the five where those were compared, while another choice of orbitals often changes a share by 10 to 60% of itself."}, "notes": ["Our DFT code projects the states on free atoms' orbitals, made orthogonal by Löwdin's method, and our own script averages over energy, so counts and shares are approximate.", "A shell's centre is the mean energy of the middle 80% of its filled states, over all its element's atoms, and its marks are the means around their 10% and 90% points. Its count includes its share of the bonds, so a formally empty shell has one too.", "What a shell has below the lowest energy that is counted, as in the 2s bands of N, O and F, is left out, so its count can be short.", "Energies are from the valence-band top, and states are counted down to −12 eV. A shell may have gaps between its marks, so its centre is a mean and needn't be a level. Weight in a distant band can pull a mark far out, and the centre too.", "The U lowers the filled states of the shell that it acts on and raises the empty ones, so these figures depend on its size.", "The shares of the highest filled and the lowest empty state are means over any states that are degenerate with them. Those within 0.3 eV can differ, since a flatter band nearby can outweigh that state.", "The rest of the states lies in shells that aren't named, such as most elements' outer s, or in no orbital, as between the atoms. Most metals' empty p shells aren't projected on, so their neighbours' counts and shares take in part of that weight.", "The remaining notes are on the crystal's structure and ground state.", "In our tests on oxides, the gap in r²SCAN with a U missed measured ones by 0.5 eV on average, and was about as often too wide as too narrow.", "r²SCAN+U can choose the wrong magnetic order, or give one to a crystal that really has none.", "With a U, an order of the d orbitals can distort a crystal far more than it really does."], "caution": "The crystal's structure or ground state is in some doubt; see the notes after the results.", "values": {"filled_shells": {"Ni 3d": {"electrons_per_atom": 8.2, "centre_eV": -2.55, "lower_mark_eV": -5.6, "upper_mark_eV": -1.0}, "Fe 3d": {"electrons_per_atom": 6.1, "centre_eV": -3.55, "lower_mark_eV": -6.2, "upper_mark_eV": -0.5}, "Ti 3d": {"electrons_per_atom": 1.9, "centre_eV": -5.35, "lower_mark_eV": -8.6, "upper_mark_eV": -2.5}, "P 3p": {"electrons_per_atom": 1.0, "centre_eV": -6.5, "lower_mark_eV": -7.8, "upper_mark_eV": -3.5}, "O 2p": {"electrons_per_atom": 5.0, "centre_eV": -4.29, "lower_mark_eV": -7.9, "upper_mark_eV": -1.8}}, "shares_within_0.3_eV_of_the_valence_band_top_percent": {"Fe 3d": 90, "O 2p": 7, "Ti 3d": 1, "Ni 3d": 1, "the rest": 2}, "shares_within_0.3_eV_of_the_conduction_band_bottom_percent": {"Ti 3d": 82, "O 2p": 11, "P 3p": 2, "Fe 3d": 1, "the rest": 4}, "shares_of_the_highest_filled_state_percent": {"Fe 3d": 90, "O 2p": 7, "Ti 3d": 1, "Ni 3d": 1, "the rest": 2}, "shares_of_the_lowest_empty_state_percent": {"Ti 3d": 84, "O 2p": 8, "Fe 3d": 1, "P 3p": 1, "the rest": 5}, "other_spins_edge_below_the_valence_band_top_eV": 0.89, "other_spins_edge_above_the_conduction_band_bottom_eV": 0.02, "top_and_bottom_have_opposite_spins": false}, "structure": {"cell": {"a": 8.447, "b": 8.457, "c": 8.495, "alpha": 60.8, "beta": 60.77, "gamma": 60.93}, "sites": [["Ni", "1a", 0, 0, 0], ["Fe", "1a", 0.1383, 0.1367, 0.1398], ["Fe", "1a", 0.6386, 0.6394, 0.6402], ["Ti", "1a", 0.2832, 0.2815, 0.2845], ["Ti", "1a", 0.4967, 0.4949, 0.4957], ["Ti", "1a", 0.7851, 0.7857, 0.7881], ["P", "1a", 0.0958, 0.6821, 0.3935], ["P", "1a", 0.1859, 0.5987, 0.8945], ["P", "1a", 0.3919, 0.0956, 0.6844], ["P", "1a", 0.6005, 0.8929, 0.187], ["P", "1a", 0.6828, 0.3922, 0.0957], ["P", "1a", 0.8932, 0.1852, 0.6004], ["O", "1a", 0.0222, 0.6445, 0.8279], ["O", "1a", 0.0564, 0.1927, 0.404], ["O", "1a", 0.0957, 0.8743, 0.2372], ["O", "1a", 0.1409, 0.5203, 0.3274], ["O", "1a", 0.1573, 0.7519, 0.9532], ["O", "1a", 0.1937, 0.4, 0.055], ["O", "1a", 0.2327, 0.0947, 0.8738], ["O", "1a", 0.2505, 0.6215, 0.4761], ["O", "1a", 0.3301, 0.1408, 0.5197], ["O", "1a", 0.3839, 0.5693, 0.7323], ["O", "1a", 0.402, 0.053, 0.1969], ["O", "1a", 0.4731, 0.251, 0.6266], ["O", "1a", 0.5207, 0.3271, 0.1381], ["O", "1a", 0.5525, 0.899, 0.7], ["O", "1a", 0.5693, 0.7292, 0.3819], ["O", "1a", 0.6212, 0.471, 0.2533], ["O", "1a", 0.6471, 0.8289, 0.0219], ["O", "1a", 0.6945, 0.5562, 0.9018], ["O", "1a", 0.7328, 0.3827, 0.5662], ["O", "1a", 0.7543, 0.9496, 0.1615], ["O", "1a", 0.8281, 0.021, 0.6444], ["O", "1a", 0.8754, 0.2372, 0.0911], ["O", "1a", 0.898, 0.6953, 0.5537], ["O", "1a", 0.9485, 0.1573, 0.7552]], "relaxed_in": "r²SCAN+U (U = 2.4 eV on Ni, 2.5 eV on Fe and 1.4 eV on Ti)", "starting_structure": "a calculated one from the Materials Project"}, "ground_state": {"method": "r²SCAN+U", "program": "our DFT code", "energy_above_hull_meV_per_atom": 18, "magnetic_order": "ferrimagnetic", "kind_of_order_is_decided_in_this_method": false}, "notes_on_the_results": {"notes": ["The remaining notes are on the crystal's structure and ground state.", "The crystal's structure is within 0.1 Å of space group R3.", "The crystal's relaxation began in space group R3 with 36 atoms in the primitive cell, and didn't keep that symmetry.", "The magnetic order is undecided, since the lowest states are too close to rank with confidence.", "The electrons with a U may settle in several states, and this is the lowest that a search found in this cell."]}, "run_times": {"this_property": ["Our DFT code, r²SCAN+U single point with density of states (36 atoms, 4×4×4 k-mesh, 8×8×8 k-mesh for the density of states, spin-polarised): 11 min on 16 vCPUs (AMD EPYC)."]}}